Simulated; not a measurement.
{"formula": "CsKAgP", "space_group": "P2_1/m", "property": "orbital make-up of the electronic states", "method": {"name": "r²SCAN+rVV10, with Löwdin's projections of the states", "program": "our DFT code", "known_error": "In our tests on 61 crystals, our DFT code and VASP agreed within 0.05 eV on a centre and 1 point on a share nine times in ten, but another choice of orbitals often changes a share by 10 to 60% of itself, and typically moves a centre by 0.1 eV, or by 0.3 for an early metal's d and 0.7 for a metal's p."}, "notes": ["Our DFT code projects the states on free atoms' orbitals, made orthogonal by Löwdin's method, and our own script averages over energy, so counts and shares are approximate.", "A shell's centre is the mean energy of the middle 80% of its filled states, over all its element's atoms, and its marks are the means around their 10% and 90% points. Its count includes its share of the bonds, so a formally empty shell has one too.", "Energies are from the valence-band top, and states are counted down to −12 eV, or −17 for Cs 5p, K 3p and P 3p. A shell may have gaps between its marks, so its centre is a mean and needn't be a level. Weight in a distant band can pull a mark far out, and the centre too.", "The shares of the highest filled and the lowest empty state are means over any states that are degenerate with them. Those within 0.3 eV can differ, since a flatter band nearby can outweigh that state.", "The empty d shell of Cs isn't projected on, so the other atoms' shares take in part of that weight.", "These states are calculated without spin–orbit coupling, which would split Cs 5p.", "The remaining notes are on the crystal's structure and ground state.", "The gap in r²SCAN+rVV10 is typically 20 to 30% too narrow, by our tests."], "caution": "Some of these results are doubtful; see the notes after them.", "values": {"filled_shells": {"Cs 5p": {"electrons_per_atom": 5.9, "centre_eV": -9.6, "lower_mark_eV": -10.1, "upper_mark_eV": -9.0}, "K 3p": {"electrons_per_atom": 6.0, "centre_eV": -14.71, "lower_mark_eV": -14.8, "upper_mark_eV": -14.6}, "Ag 4d": {"electrons_per_atom": 9.8, "centre_eV": -4.09, "lower_mark_eV": -4.7, "upper_mark_eV": -3.3}, "P 3p": {"electrons_per_atom": 4.6, "centre_eV": -1.05, "lower_mark_eV": -3.7, "upper_mark_eV": -0.2}}, "shares_within_0.3_eV_of_the_valence_band_top_percent": {"P 3p": 78, "Ag 4d": 9, "the rest": 14}, "shares_within_0.3_eV_of_the_conduction_band_bottom_percent": {"P 3p": 8, "Ag 4d": 1, "the rest": 91}, "shares_of_the_highest_filled_state_percent": {"P 3p": 77, "Ag 4d": 9, "the rest": 14}, "shares_of_the_lowest_empty_state_percent": {"P 3p": 3, "the rest": 97}}, "structure": {"cell": {"a": 6.231, "b": 5.99, "c": 6.854, "beta": 106.67}, "sites": [["Cs", "2e", 0.4443, 0.25, 0.8154], ["K", "2e", 0.7995, 0.25, 0.4966], ["Ag", "2a", 0, 0, 0], ["P", "2e", 0.2126, 0.25, 0.2679]], "relaxed_in": "r²SCAN+rVV10", "starting_structure": "a calculated one from the Open Quantum Materials Database"}, "ground_state": {"method": "r²SCAN+rVV10", "program": "our DFT code", "energy_above_hull_meV_per_atom": 9, "magnetic_order": "none"}, "notes_on_the_results": {"notes": ["The highest energy at which Cs 5p holds most of the states is −9.12 eV, with no empty range between that and the next filled states. The highest energy at which K 3p holds most of the states is −14.62 eV, and the next band begins 4.35 eV above that.", "The rest of the states lies in shells that aren't named, such as most elements' outer s, or in no orbital, as between the atoms. At the conduction-band bottom it is so large that the named shells are a poor description. Most metals' empty p shells aren't projected on, so their neighbours' counts and shares take in part of that weight."]}, "run_times": {"this_property": ["Our DFT code, r²SCAN+rVV10 single point with density of states (8 atoms, 100 k-points, 900-point k-mesh for the density of states): 24 s on 16 vCPUs (Intel Xeon)."]}}